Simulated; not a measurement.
{"material": "amorphous InTaO₄ on monolayer MoS₂", "family": "amorphous insulators on monolayer channels", "design": {"channel": "MoS2", "host": "In", "guest": "Ta", "share": 0.5, "nitrogen": 0}, "what": "one periodic stack of amorphous InTaO₄ and monolayer MoS₂, with two interfaces", "formula": "In19Mo12Ta19H8O80S24", "method": "A stack is periodic, with one perfect trigonal prismatic sheet of 12 formula units between the two faces of a film of the insulator. The film was melted and quenched alone by the learned potential PET-MAD, with every mass set to 25 u, and four hydrogens on each face, which extra anions balance (two H₂O in an oxide). Restraints kept it within 21 Å, the anions apart, and each hydrogen on an anion near its face. That potential, with D3's dispersion, laid the sheet on the film and set the stack's height. Then r²SCAN+rVV10 relaxed its atoms for up to about eight steps at Γ, and r²SCAN at one other k-point lined up the sheet and the film's middle by the potentials at their atoms. The insulator's edges are medians over 6 cells of the glass alone, which PET-MAD quenched and r²SCAN relaxed. They are from PBE0 with 1/ε∞ of exact exchange, in one snapshot of PET-MAD's zero-point and 300 K vibrations. The sheet is cut from the 2H crystal, as r²SCAN+rVV10 relaxes that. Its edges are the free sheet's in HSE06, each moved as spin–orbit coupling moves r²SCAN's. The code is our DFT code, but for the crystal, the spin–orbit shifts and the glass's ε∞, which are VASP's.", "check_against_measurements": {"summary": "This method failed its check, against 20 barriers for holes by photoemission on MoS₂ and WS₂ of one or more layers. A change of insulator was 1.31 eV off (root mean square), where 0.5 was allowed and predicting no change gives 1.28. The values were 1.0 eV off, and the worst, one each of TiO₂ and ZnO, 2.5 eV. Three changes of channel on silica were 0.95 eV off, against 0.57. Six conduction edges by internal photoemission were from 0.4 eV too low to 1.4 eV too high. These figures are from before hydrogen was tethered to the anions in the melt. The channel's gap, which the barrier for electrons subtracts, is unchecked, as are the density, the permittivity and the bonds.", "properties": {}}, "caveats": ["The barriers rest on the dipoles of the film's faces, which the potential and the assumed amount of hydrogen set, and the standard errors leave that out. The potential feels no long-range field, and nothing keeps a film unpolarised. So a stack's barriers are for the film's middle, between faces whose own can differ by 2 eV. An insulator that is grown on a sheet may meet it quite differently, and its screening of the sheet's gap isn't included.", "A stack has a gap if r²SCAN gives it over 0.3 eV at its one k-point. The others are averaged in, and the mean is unsound if they are the majority.", "By our own rule, a cell is partly crystallised if its cations' strongest Bragg peak is over half a perfect crystal's. Glassy ones have 0.15 to 0.4 of it, and some lie between.", "The hybrid's gaps of these glasses can miss those of real films by about 2 eV either way. Silica's is 9.9 eV against a measured 8.9 (Afanas'ev and Stesmans, 2000).", "The quick quench leaves defects in some films, such as molecules of water, or silicon with under four anions."], "this_stack": {"electron_barrier_ev": 0.754, "hole_barrier_ev": 1.872, "r2scan_gap_at_one_k_point_ev": 1.909}, "mean_of_all_stacks": {"electron_barrier_ev": 0.655, "hole_barrier_ev": 1.969, "percent_with_a_gap": 100.0}, "partly_crystallised": false, "strongest_bragg_peak_of_the_cations": 0.217, "closest_pair_across_without_hydrogen": {"atoms": "S–O", "angstrom": 2.78}, "hydrogens_on_no_anion": 0, "oxygens_with_two_or_more_hydrogens": 1, "quench_ps": 14.4, "structure_from_learned_potential": {"lattice_angstrom": [[11.0, 0.0, 0.0], [-5.5, 9.526, 0.0], [0.0, 0.0, 23.935]], "sites_fractional": [["Mo", 0.1566, 0.6766, 0.0734], ["S", 0.8223, 0.3423, 0.0075], ["S", 0.8222, 0.3422, 0.1371], ["Mo", 0.3224, 0.0093, 0.0719], ["S", 0.9909, 0.678, 0.009], ["S", 0.9884, 0.6763, 0.1378], ["Mo", 0.156, 0.1752, 0.0717], ["S", 0.8231, 0.8422, 0.0069], ["S", 0.8226, 0.8443, 0.1372], ["Mo", 0.3243, 0.5097, 0.0732], ["S", 0.9893, 0.1765, 0.0066], ["S", 0.9861, 0.1738, 0.1352], ["Mo", 0.4893, 0.8428, 0.0722], ["S", 0.1587, 0.5102, 0.009], ["S", 0.1557, 0.5085, 0.1379], ["Mo", 0.4901, 0.3432, 0.0719], ["S", 0.1561, 0.0088, 0.0069], ["S", 0.1574, 0.0107, 0.1374], ["Mo", 0.6565, 0.6763, 0.0725], ["S", 0.3232, 0.344, 0.0074], ["S", 0.3231, 0.3416, 0.1369], ["Mo", 0.8211, 0.0082, 0.0711], ["S", 0.4893, 0.6755, 0.0075], ["S", 0.4905, 0.6776, 0.1378], ["Mo", 0.6554, 0.1754, 0.072], ["S", 0.3215, 0.8417, 0.0074], ["S", 0.3238, 0.8442, 0.1376], ["Mo", 0.8225, 0.5094, 0.0724], ["S", 0.4893, 0.1763, 0.0068], ["S", 0.4886, 0.1759, 0.1364], ["Mo", 0.9899, 0.8441, 0.0727], ["S", 0.6572, 0.5106, 0.0071], ["S", 0.656, 0.5095, 0.1374], ["Mo", 0.9886, 0.3422, 0.072], ["S", 0.6549, 0.009, 0.0067], ["S", 0.6565, 0.0096, 0.1368], ["O", 0.9704, 0.5055, 0.3482], ["O", 0.2934, 0.2748, 0.4553], ["O", 0.3492, 0.2036, 0.2847], ["Ta", 0.0614, 0.4585, 0.6417], ["O", 0.9098, 0.4161, 0.8096], ["In", 0.7995, 0.0218, 0.6449], ["O", 0.4592, 0.7154, 0.6491], ["In", 0.9537, 0.4891, 0.4381], ["Ta", 0.3236, 0.761, 0.4407], ["O", 0.6354, 0.7502, 0.5177], ["O", 0.9199, 0.043, 0.3787], ["In", 0.2052, 0.7656, 0.5809], ["O", 0.7634, 0.9831, 0.283], ["O", 0.8993, 0.9936, 0.7133], ["O", 0.5853, 0.2169, 0.2619], ["Ta", 0.3413, 0.1239, 0.4684], ["Ta", 0.4032, 0.4754, 0.8322], ["In", 0.4633, 0.8734, 0.6963], ["Ta", 0.9578, 0.0887, 0.3057], ["In", 0.8031, 0.2001, 0.803], ["O", 0.5629, 0.4553, 0.5033], ["O", 0.5835, 0.875, 0.7652], ["Ta", 0.6751, 0.5246, 0.7273], ["Ta", 0.5943, 0.9294, 0.3252], ["O", 0.4053, 0.4413, 0.3559], ["Ta", 0.7416, 0.2752, 0.6545], ["O", 0.0583, 0.3709, 0.4182], ["O", 0.1329, 0.0249, 0.4517], ["In", 0.0602, 0.6965, 0.7329], ["O", 0.927, 0.7313, 0.8872], ["O", 0.7463, 0.3904, 0.7108], ["O", 0.1654, 0.3637, 0.6595], ["O", 0.1222, 0.6706, 0.818], ["O", 0.4535, 0.8878, 0.2733], ["O", 0.7156, 0.4271, 0.8783], ["O", 0.2793, 0.1993, 0.7152], ["O", 0.0392, 0.7989, 0.38], ["O", 0.6966, 0.0154, 0.5708], ["O", 0.6723, 0.124, 0.3508], ["O", 0.9062, 0.2436, 0.6653], ["In", 0.4282, 0.4805, 0.4401], ["O", 0.4603, 0.8406, 0.8684], ["In", 0.4343, 0.6644, 0.558], ["O", 0.7688, 0.3097, 0.4483], ["O", 0.0066, 0.2438, 0.7852], ["O", 0.7427, 0.0382, 0.8705], ["O", 0.8781, 0.8489, 0.4789], ["In", 0.49, 0.3554, 0.58], ["O", 0.0625, 0.8138, 0.5445], ["O", 0.8562, 0.6257, 0.7798], ["O", 0.1251, 0.6711, 0.4701], ["O", 0.2131, 0.4953, 0.2846], ["O", 0.4683, 0.493, 0.2538], ["O", 0.5916, 0.2399, 0.6065], ["O", 0.1908, 0.5642, 0.5865], ["In", 0.3846, 0.5021, 0.6732], ["Ta", 0.9297, 0.7858, 0.6105], ["In", 0.3054, 0.8628, 0.8306], ["O", 0.2532, 0.485, 0.8631], ["O", 0.5639, 0.7543, 0.3416], ["O", 0.666, 0.6896, 0.744], ["O", 0.0897, 0.9379, 0.6412], ["O", 0.3451, 0.0528, 0.8621], ["O", 0.5995, 0.1459, 0.8024], ["O", 0.2495, 0.6697, 0.3737], ["O", 0.9295, 0.2545, 0.2957], ["In", 0.1215, 0.4681, 0.7981], ["O", 0.3585, 0.9364, 0.6336], ["Ta", 0.0601, 0.4031, 0.3381], ["In", 0.0961, 0.1993, 0.7191], ["O", 0.2673, 0.9147, 0.4573], ["Ta", 0.7232, 0.6399, 0.4903], ["O", 0.547, 0.4246, 0.7833], ["Ta", 0.8948, 0.5549, 0.8577], ["Ta", 0.0526, 0.8236, 0.4628], ["O", 0.0077, 0.9475, 0.2833], ["O", 0.9982, 0.5236, 0.9144], ["Ta", 0.6248, 0.1395, 0.4269], ["Ta", 0.8683, 0.8318, 0.7554], ["O", 0.3861, 0.8205, 0.5327], ["In", 0.6068, 0.5974, 0.3254], ["O", 0.818, 0.8759, 0.8236], ["Ta", 0.3115, 0.349, 0.2879], ["O", 0.479, 0.9109, 0.4], ["O", 0.9638, 0.1248, 0.5095], ["O", 0.5543, 0.4556, 0.6651], ["O", 0.8801, 0.6273, 0.4593], ["O", 0.5553, 0.6516, 0.8544], ["O", 0.3893, 0.3233, 0.8707], ["Ta", 0.6163, 0.8438, 0.836], ["In", 0.5118, 0.0305, 0.5712], ["O", 0.51, 0.0961, 0.4939], ["O", 0.1273, 0.2228, 0.2425], ["In", 0.2555, 0.0129, 0.6938], ["O", 0.3498, 0.1585, 0.5455], ["Ta", 0.9883, 0.7755, 0.306], ["Ta", 0.791, 0.9647, 0.5107], ["O", 0.4774, 0.1865, 0.4082], ["O", 0.1403, 0.2574, 0.3447], ["O", 0.1127, 0.7432, 0.2649], ["O", 0.0615, 0.8859, 0.7576], ["O", 0.8467, 0.7058, 0.6817], ["O", 0.8516, 0.9032, 0.5926], ["O", 0.3016, 0.8746, 0.742], ["O", 0.882, 0.4089, 0.6063], ["In", 0.2703, 0.7065, 0.2876], ["O", 0.8008, 0.648, 0.2962], ["In", 0.5296, 0.2617, 0.8422], ["O", 0.7888, 0.631, 0.5654], ["O", 0.3693, 0.6231, 0.4681], ["O", 0.0532, 0.6701, 0.644], ["O", 0.3923, 0.472, 0.5864], ["O", 0.6447, 0.0711, 0.6761], ["O", 0.7057, 0.0219, 0.4586], ["O", 0.1016, 0.5309, 0.7162], ["O", 0.6422, 0.609, 0.4151], ["In", 0.079, 0.1882, 0.4355], ["O", 0.3263, 0.4741, 0.7588], ["H", 0.4399, 0.2049, 0.2783], ["H", 0.633, 0.2071, 0.2946], ["H", 0.5571, 0.1325, 0.2406], ["H", 0.0918, 0.2752, 0.2227], ["H", 0.0938, 0.5434, 0.9125], ["H", 0.8908, 0.7909, 0.8749], ["H", 0.6862, 0.0603, 0.8949], ["H", 0.2672, 0.0647, 0.8729]]}, "structure_after_r2scan": {"lattice_angstrom": [[11.0, 0.0, 0.0], [-5.5, 9.526, 0.0], [0.0, 0.0, 23.935]], "sites_fractional": [["Mo", 0.1483, 0.7103, 0.076], ["S", 0.814, 0.3756, 0.0099], ["S", 0.8142, 0.3764, 0.1404], ["Mo", 0.3146, 0.0428, 0.0742], ["S", 0.9827, 0.7098, 0.0105], ["S", 0.9799, 0.7104, 0.1404], ["Mo", 0.148, 0.2094, 0.0738], ["S", 0.8139, 0.8751, 0.0089], ["S", 0.8154, 0.8772, 0.1398], ["Mo", 0.3164, 0.5431, 0.0763], ["S", 0.9809, 0.2107, 0.0088], ["S", 0.9794, 0.2089, 0.1382], ["Mo", 0.4808, 0.8757, 0.0749], ["S", 0.1521, 0.5443, 0.0121], ["S", 0.1482, 0.5433, 0.1413], ["Mo", 0.482, 0.3767, 0.0747], ["S", 0.1482, 0.0427, 0.0085], ["S", 0.1483, 0.0429, 0.1393], ["Mo", 0.6483, 0.7095, 0.0751], ["S", 0.3158, 0.3781, 0.0096], ["S", 0.3141, 0.3737, 0.1398], ["Mo", 0.8136, 0.0422, 0.0739], ["S", 0.4812, 0.7086, 0.0101], ["S", 0.4829, 0.7107, 0.1411], ["Mo", 0.6479, 0.2095, 0.0747], ["S", 0.3136, 0.8747, 0.0095], ["S", 0.3154, 0.8776, 0.1405], ["Mo", 0.8144, 0.543, 0.0748], ["S", 0.4819, 0.2103, 0.009], ["S", 0.4809, 0.2092, 0.1397], ["Mo", 0.9814, 0.8766, 0.0744], ["S", 0.6483, 0.5435, 0.0093], ["S", 0.6483, 0.5428, 0.1403], ["Mo", 0.981, 0.3771, 0.0749], ["S", 0.6463, 0.0423, 0.0091], ["S", 0.6481, 0.0426, 0.1399], ["O", 0.9718, 0.4922, 0.3473], ["O", 0.2945, 0.2616, 0.4554], ["O", 0.358, 0.1981, 0.2823], ["Ta", 0.0661, 0.4522, 0.641], ["O", 0.9079, 0.4054, 0.8157], ["In", 0.8015, 0.0104, 0.6428], ["O", 0.4624, 0.7074, 0.6486], ["In", 0.9529, 0.4732, 0.4365], ["Ta", 0.3239, 0.7465, 0.4375], ["O", 0.6357, 0.7357, 0.5168], ["O", 0.923, 0.03, 0.3771], ["In", 0.2099, 0.7587, 0.5813], ["O", 0.7668, 0.9702, 0.28], ["O", 0.9004, 0.9822, 0.7115], ["O", 0.6172, 0.259, 0.2717], ["Ta", 0.3433, 0.1112, 0.4673], ["Ta", 0.4043, 0.4689, 0.8322], ["In", 0.4663, 0.8656, 0.6963], ["Ta", 0.9599, 0.0749, 0.3038], ["In", 0.8014, 0.191, 0.8037], ["O", 0.5638, 0.4398, 0.5022], ["O", 0.5853, 0.8665, 0.7655], ["Ta", 0.678, 0.5111, 0.7268], ["Ta", 0.5976, 0.9157, 0.3225], ["O", 0.405, 0.4313, 0.3544], ["Ta", 0.7455, 0.2641, 0.6533], ["O", 0.0594, 0.3574, 0.4177], ["O", 0.1347, 0.0115, 0.4511], ["In", 0.0596, 0.6846, 0.7327], ["O", 0.9253, 0.7302, 0.8847], ["O", 0.7515, 0.3791, 0.7104], ["O", 0.1726, 0.3605, 0.6599], ["O", 0.1206, 0.6618, 0.8178], ["O", 0.4576, 0.8658, 0.27], ["O", 0.7127, 0.4235, 0.8802], ["O", 0.2736, 0.187, 0.7146], ["O", 0.0389, 0.7848, 0.3788], ["O", 0.6968, 0.0019, 0.5689], ["O", 0.6737, 0.11, 0.3479], ["O", 0.9131, 0.233, 0.6629], ["In", 0.4293, 0.4671, 0.4387], ["O", 0.4564, 0.8322, 0.8676], ["In", 0.4337, 0.6526, 0.5571], ["O", 0.7672, 0.2943, 0.4452], ["O", 0.0035, 0.2343, 0.7849], ["O", 0.7434, 0.0313, 0.8717], ["O", 0.878, 0.8336, 0.4772], ["In", 0.492, 0.3431, 0.5792], ["O", 0.0615, 0.7954, 0.5431], ["O", 0.8551, 0.6137, 0.7799], ["O", 0.1259, 0.6587, 0.4656], ["O", 0.2106, 0.4779, 0.281], ["O", 0.4698, 0.4876, 0.2534], ["O", 0.5965, 0.229, 0.6054], ["O", 0.1955, 0.555, 0.585], ["In", 0.3912, 0.4949, 0.6733], ["Ta", 0.9298, 0.7723, 0.6086], ["In", 0.3002, 0.8546, 0.8309], ["O", 0.2546, 0.479, 0.8629], ["O", 0.5762, 0.7475, 0.3444], ["O", 0.6689, 0.6789, 0.7394], ["O", 0.0945, 0.9217, 0.6384], ["O", 0.3443, 0.0459, 0.8623], ["O", 0.5993, 0.1403, 0.8017], ["O", 0.2536, 0.6508, 0.3707], ["O", 0.9304, 0.2409, 0.2957], ["In", 0.118, 0.4586, 0.8], ["O", 0.3638, 0.9294, 0.6339], ["Ta", 0.0625, 0.3903, 0.337], ["In", 0.0928, 0.193, 0.7176], ["O", 0.2683, 0.9016, 0.4554], ["Ta", 0.7236, 0.6251, 0.4892], ["O", 0.5498, 0.4171, 0.7832], ["Ta", 0.8918, 0.5503, 0.8591], ["Ta", 0.0543, 0.809, 0.4605], ["O", 0.0099, 0.9323, 0.2826], ["O", 0.9996, 0.533, 0.9176], ["Ta", 0.6232, 0.1245, 0.4236], ["Ta", 0.8666, 0.8209, 0.7546], ["O", 0.3867, 0.8096, 0.5313], ["In", 0.6091, 0.5855, 0.3242], ["O", 0.8159, 0.8672, 0.8218], ["Ta", 0.313, 0.3394, 0.2859], ["O", 0.476, 0.8989, 0.3967], ["O", 0.9622, 0.1095, 0.5078], ["O", 0.5553, 0.4396, 0.6652], ["O", 0.8811, 0.612, 0.4595], ["O", 0.5566, 0.6459, 0.8539], ["O", 0.3897, 0.3167, 0.8706], ["Ta", 0.6145, 0.838, 0.8372], ["In", 0.5125, 0.0203, 0.5693], ["O", 0.5119, 0.084, 0.4916], ["O", 0.1263, 0.2028, 0.2428], ["In", 0.2533, 0.0014, 0.6944], ["O", 0.3536, 0.1443, 0.5452], ["Ta", 0.9896, 0.7594, 0.3042], ["Ta", 0.7895, 0.9499, 0.5082], ["O", 0.4758, 0.1729, 0.406], ["O", 0.1434, 0.2458, 0.3439], ["O", 0.1139, 0.7269, 0.2633], ["O", 0.0605, 0.8734, 0.7561], ["O", 0.8533, 0.6915, 0.6805], ["O", 0.852, 0.889, 0.5915], ["O", 0.3036, 0.8658, 0.7422], ["O", 0.886, 0.3981, 0.6054], ["In", 0.2714, 0.6898, 0.2841], ["O", 0.8022, 0.6342, 0.2947], ["In", 0.5304, 0.2548, 0.8436], ["O", 0.7879, 0.6157, 0.5652], ["O", 0.3712, 0.6116, 0.4667], ["O", 0.0611, 0.6543, 0.6444], ["O", 0.3974, 0.4628, 0.5865], ["O", 0.6512, 0.0624, 0.6763], ["O", 0.7042, 0.006, 0.4558], ["O", 0.0953, 0.5143, 0.7178], ["O", 0.6438, 0.592, 0.4143], ["In", 0.0799, 0.1741, 0.4341], ["O", 0.3305, 0.4684, 0.7588], ["H", 0.4559, 0.2136, 0.28], ["H", 0.6537, 0.2169, 0.2981], ["H", 0.6317, 0.231, 0.2352], ["H", 0.089, 0.2481, 0.2191], ["H", 0.0941, 0.5492, 0.9163], ["H", 0.8907, 0.7914, 0.8727], ["H", 0.6956, 0.0536, 0.9006], ["H", 0.2682, 0.0599, 0.874]]}, "definitions": "The barrier for holes is the channel's valence edge less the insulator's, and that for electrons is the insulator's conduction edge less the channel's. By our own rule, the glass's valence edge passes over one filled level for every 20 anions, which in oxides usually puts it 0.2 to 0.7 eV under the highest, and with nitrogen can put it further. Its conduction edge passes over up to as many empty levels that are spread over fewer than ten atoms.", "run_times": ["r²SCAN and HSE06 on the channel in our DFT code, 2 runs (3 to 12 atoms): 8 to 30 s each on 16 vCPUs (AMD EPYC, Intel Xeon).", "melt, quench and vibrations of the glass with PET-MAD, 6 runs (108 atoms): 1,815 to 2,124 s each on 4 vCPUs (AMD EPYC).", "r²SCAN relaxation of the glass in our DFT code, 6 runs (108 atoms): 241 to 476 s each on 16 vCPUs (AMD EPYC).", "levels of the glass in our DFT code, once with HSE06 and twice with dielectric-dependent PBE0, 6 runs (108 atoms): 308 to 527 s each on 16 vCPUs (AMD EPYC, Intel Xeon).", "melt and quench of the film with PET-MAD, 16 runs (126 atoms): 1,960 to 2,379 s each on 4 vCPUs (AMD EPYC).", "relaxation of the sheet on the film with PET-MAD and D3, 16 runs (162 atoms): 306 to 633 s each on 4 vCPUs (AMD EPYC, Intel Xeon).", "r²SCAN+rVV10 relaxation of the stack in our DFT code, 16 runs (162 atoms): 56 to 187 s each on 16 vCPUs (AMD EPYC, Intel Xeon)."]}